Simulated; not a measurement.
{"material": "amorphous SiO₂/largely crystalline HfO₂ with an oxide layer of 50% Ra and 50% Yb", "family": "dipole layers between amorphous silica and largely crystalline hafnia", "design": {"dopant": "Yb", "codopant": "Ra", "share": 50}, "added_cations_1e14_per_cm2": {"Ra": 3.63, "Yb": 3.63}, "method": "Learned potentials made this structure. NEP89 quenched the two films, and PET-MAD relaxed them, and then, with every mass set to 25 u, melted the middle of the stack at 5000 K, held it at 3200 K for 4.5 ps, cooled it to 1400 K in 9 ps and then to 100 K, and relaxed it. r²SCAN in VASP at 420 eV (PAW, Γ point, dipole correction) then relaxed it for up to 12 steps, towards 0.12 eV/Å. Atoms tagged 0 stayed where the potentials put them, and those tagged 2 moved as one body. A threshold shift is the vacuum step of a blank, which is the same stack with a layer of HfO₂, less this stack's. The learned potential is poor for open 4f shells, so it melted Lu in place of Yb, and only the DFT relaxation tells the two apart. There Yb is trivalent, with its 4f electrons held in the core, so their levels are left out of the gap. Our DFT code has no PAW file of Eu, Gd or Yb with 4f in the core, so VASP calculated these cells. The undoped ones are our DFT code's.", "check_against_measurements": "This method missed its check: for six elements, differences between mean shifts were 0.32 V off, where 0.25 was allowed and predicting no change gives 0.44. That supports a large change's direction, and not its size. The other quantities are unchecked. No measured shift was compared for Ra. No measured shift was compared for Yb.", "limits": "There is no silicon channel, gate metal or fixed charge, and the layer was put at the interface by hand. The potentials have no explicit long-range electrostatics. PET-MAD's energies favour large dipoles more than r²SCAN's do, so it probably exaggerates differences between layers. The slab's free faces can set its gap. The melt's height is fixed by an assumed volume for each oxide, which the added thickness mostly repeats.", "note": "This is one small glass. Its step scatters from glass to glass by 0.6 to 1.2 V, depending on the layer, so only the mean of many is a prediction. A state's shares are of its weight inside VASP's PAW spheres, and another division would give other shares.", "zero_of_the_shifts": "The blank only adds HfO₂ to HfO₂, which should shift nothing, yet its vacuum step lies 0.26 ± 0.05 V from that of the stack with no layer, for an unknown cause. So the zero of these shifts is unsure by about that much, and those from the blank were mostly more negative than the measured ones.", "threshold_shift_of_all_cells_V": {"mean": -0.791, "standard_error": 0.085, "cells": 128, "mean_from_the_stack_with_no_layer": -0.526}, "r2SCAN": {"vacuum_step_hafnia_less_silica_eV": -1.069, "slab_gap_eV": 3.953, "highest_filled_state_shares": {"Si": 0.0, "O": 0.86, "Hf": 0.01, "Yb": 0.12, "Ra": 0.01}, "lowest_empty_state_shares": {"Si": 0.0, "O": 0.19, "Hf": 0.81, "Yb": 0.0, "Ra": 0.0}, "threshold_shift_V": -1.333, "largest_force_left_eV_per_angstrom": 0.179, "dopants": {"Ra": {"effective_coordination_number": 6.41, "oxygen_bond_angstrom": 2.817, "share_of_its_oxygens_on_Si": 0.38, "share_of_its_oxygens_on_Hf": 0.65}, "Yb": {"effective_coordination_number": 4.66, "oxygen_bond_angstrom": 2.142, "share_of_its_oxygens_on_Si": 0.47, "share_of_its_oxygens_on_Hf": 0.53}}, "Si_O_Si_bridges": 42, "oxygens_on_one_Si": 12, "O_O_bonds": 0}, "structure_from_the_learned_potentials": {"cell_angstrom": [10.5, 10.5, 30.0], "elements": "Si O O O O O Si Si Si O O Si O O O O Si O Si O O Si Si O O O Si O O Si O O Si Si O Si O Si O O Si Si Si O O O O O Si O O O O O O O O O Si O O O Si O Si O Si O O O Si O Hf Hf Hf O O O O O O O O O O O O Hf Hf Hf O O Hf Hf Hf O Hf Hf O Hf Hf O O O O O Hf O O O Hf Hf O Hf O O O Hf O Hf O O O O O O O O Hf O O O O O O Hf Hf Hf O Hf O O O O Yb O Yb O Yb Yb O O O Ra Ra O Ra O O O Ra O", "tags": "111000101110100101011000000101000111100011001001010100101011011010010101222211222112211111121122212121211122111121112212211112222212212122211122111111111111111111", "positions_angstrom": [[8.181, 4.522, 11.328], [9.008, 5.058, 10.03], [5.182, 9.587, 10.454], [1.648, 9.165, 5.812], [3.771, 7.743, 5.434], [7.476, 1.032, 6.075], [1.237, 2.925, 15.748], [8.667, 5.42, 8.488], [0.247, 0.413, 14.003], [7.73, 9.286, 15.749], [4.22, 3.43, 11.278], [5.131, 8.196, 6.221], [3.73, 8.419, 12.477], [7.151, 5.95, 8.368], [3.136, 3.356, 7.377], [6.806, 8.332, 13.318], [9.757, 3.975, 6.466], [8.151, 2.128, 15.56], [4.71, 3.02, 7.349], [0.134, 2.92, 17.009], [2.067, 4.106, 9.722], [0.182, 9.459, 6.428], [2.316, 7.725, 6.13], [6.136, 0.165, 8.097], [9.752, 8.157, 6.09], [8.655, 4.036, 7.654], [6.038, 0.501, 6.537], [2.708, 10.146, 10.666], [9.465, 2.635, 5.66], [2.559, 3.63, 11.212], [4.958, 1.707, 6.411], [1.26, 6.576, 5.711], [10.224, 6.617, 6.275], [3.794, 8.946, 10.983], [0.696, 1.774, 14.723], [5.555, 3.038, 10.383], [0.602, 9.657, 14.936], [5.891, 5.716, 7.379], [1.317, 1.88, 8.679], [0.708, 3.971, 7.183], [6.27, 0.074, 9.74], [7.439, 8.046, 14.78], [0.189, 0.71, 8.837], [9.818, 6.382, 7.847], [8.817, 7.184, 14.512], [0.458, 9.828, 8.004], [9.933, 0.17, 5.712], [2.286, 4.614, 12.476], [9.016, 1.282, 6.428], [9.297, 0.592, 13.343], [6.062, 6.858, 6.205], [0.18, 0.468, 10.432], [9.345, 1.273, 8.049], [4.539, 5.926, 8.271], [3.55, 7.596, 10.095], [2.402, 7.455, 7.74], [8.677, 3.236, 12.119], [9.585, 5.311, 5.537], [1.553, 0.579, 11.291], [2.506, 6.44, 14.535], [4.741, 8.423, 7.792], [9.481, 8.109, 12.093], [1.509, 5.371, 13.799], [5.104, 2.772, 8.893], [9.311, 6.822, 12.993], [5.697, 9.625, 5.714], [1.774, 3.389, 8.248], [6.642, 4.17, 10.735], [5.662, 4.224, 6.779], [8.129, 5.785, 12.369], [3.788, 7.325, 8.547], [7.709, 10.138, 10.193], [4.403, 4.499, 24.126], [7.903, 9.752, 24.144], [6.153, 1.835, 23.03], [7.903, 0.72, 22.752], [2.684, 6.943, 20.848], [9.15, 4.018, 18.862], [6.154, 8.457, 24.514], [4.404, 3.246, 22.542], [7.906, 8.501, 22.559], [6.09, 7.103, 20.938], [3.86, 0.299, 14.236], [6.151, 5.646, 24.559], [6.15, 0.4, 24.566], [6.405, 3.911, 17.761], [4.309, 7.499, 18.372], [3.096, 6.843, 16.844], [4.551, 0.793, 20.182], [4.393, 8.066, 20.225], [5.798, 9.637, 20.017], [4.403, 0.719, 22.744], [6.517, 5.921, 17.101], [0.911, 6.679, 19.875], [4.402, 9.753, 24.141], [0.902, 0.72, 22.745], [0.903, 4.5, 24.132], [7.833, 7.981, 20.258], [4.405, 8.498, 22.558], [8.302, 3.347, 17.114], [7.901, 4.499, 24.13], [9.491, 6.966, 20.795], [2.653, 0.403, 24.562], [2.771, 2.776, 16.14], [8.097, 1.533, 18.343], [0.723, 8.679, 19.525], [2.654, 7.089, 23.039], [9.649, 3.207, 24.505], [9.624, 1.891, 20.857], [4.628, 1.442, 18.402], [2.854, 3.91, 20.584], [0.301, 2.941, 19.107], [9.656, 8.459, 24.515], [8.002, 0.985, 20.162], [6.258, 7.143, 15.511], [6.701, 0.622, 13.184], [7.903, 5.974, 22.746], [9.652, 1.838, 23.034], [2.079, 2.107, 11.505], [9.654, 7.09, 23.04], [2.655, 5.648, 24.559], [2.815, 1.851, 20.94], [8.729, 9.691, 19.92], [4.409, 4.479, 19.664], [0.972, 4.663, 20.246], [2.654, 3.207, 24.497], [0.898, 3.247, 22.548], [9.654, 0.402, 24.566], [2.653, 1.836, 23.028], [7.902, 3.247, 22.544], [3.256, 8.621, 16.096], [9.653, 5.647, 24.56], [0.904, 5.972, 22.746], [0.749, 0.909, 19.068], [0.903, 8.498, 22.558], [1.194, 10.239, 20.512], [0.903, 9.754, 24.14], [6.154, 7.09, 23.038], [6.152, 3.205, 24.499], [7.795, 2.194, 13.653], [3.138, 9.766, 20.315], [8.051, 5.116, 16.248], [4.404, 5.972, 22.741], [2.653, 8.46, 24.512], [4.13, 3.446, 17.65], [6.222, 1.779, 20.885], [8.087, 9.65, 12.181], [0.221, 6.03, 13.101], [4.85, 1.505, 12.92], [2.617, 9.11, 14.17], [4.491, 5.408, 16.608], [1.297, 0.025, 12.773], [2.306, 3.235, 18.805], [6.999, 4.492, 20.352], [9.846, 9.739, 17.19], [1.012, 4.3, 14.89], [5.186, 5.945, 13.284], [1.502, 6.512, 17.993], [5.988, 3.11, 13.63], [5.915, 1.483, 10.721], [5.366, 10.306, 16.376], [7.42, 7.036, 18.565]]}, "structure_after_r2SCAN": {"cell_angstrom": [10.5, 10.5, 30.0], "elements": "Si O O O O O Si Si Si O O Si O O O O Si O Si O O Si Si O O O Si O O Si O O Si Si O Si O Si O O Si Si Si O O O O O Si O O O O O O O O O Si O O O Si O Si O Si O O O Si O Hf Hf Hf O O O O O O O O O O O O Hf Hf Hf O O Hf Hf Hf O Hf Hf O Hf Hf O O O O O Hf O O O Hf Hf O Hf O O O Hf O Hf O O O O O O O O Hf O O O O O O Hf Hf Hf O Hf O O O O Yb O Yb O Yb Yb O O O Ra Ra O Ra O O O Ra O", "tags": "111000101110100101011000000101000111100011001001010100101011011010010101222211222112211111121122212121211122111121112212211112222212212122211122111111111111111111", "positions_angstrom": [[8.22, 4.331, 11.286], [9.013, 4.988, 10.012], [5.325, 9.414, 10.435], [1.648, 9.165, 5.812], [3.771, 7.743, 5.434], [7.476, 1.032, 6.075], [1.18, 2.718, 15.628], [8.667, 5.42, 8.488], [0.272, 0.18, 13.93], [7.826, 8.946, 15.719], [4.234, 3.306, 11.266], [5.131, 8.196, 6.221], [3.825, 8.391, 12.483], [7.151, 5.95, 8.368], [3.136, 3.356, 7.377], [6.887, 8.007, 13.292], [9.757, 3.975, 6.466], [8.119, 1.823, 15.415], [4.71, 3.02, 7.349], [0.087, 2.688, 16.895], [2.091, 4.069, 9.733], [0.182, 9.459, 6.428], [2.316, 7.725, 6.13], [6.136, 0.165, 8.097], [9.752, 8.157, 6.09], [8.655, 4.036, 7.654], [6.038, 0.501, 6.537], [2.904, 10.194, 10.676], [9.465, 2.635, 5.66], [2.593, 3.536, 11.206], [4.958, 1.707, 6.411], [1.26, 6.576, 5.711], [10.224, 6.617, 6.275], [3.887, 8.896, 10.988], [0.638, 1.599, 14.581], [5.567, 2.923, 10.392], [0.674, 9.459, 14.882], [5.891, 5.716, 7.379], [1.317, 1.88, 8.679], [0.708, 3.971, 7.183], [6.339, -0.007, 9.72], [7.516, 7.716, 14.76], [0.189, 0.71, 8.837], [9.818, 6.382, 7.847], [8.927, 6.905, 14.489], [0.458, 9.828, 8.004], [9.933, 0.17, 5.712], [2.381, 4.5, 12.485], [9.016, 1.282, 6.428], [9.336, 0.298, 13.217], [6.062, 6.858, 6.205], [0.268, 0.368, 10.408], [9.345, 1.273, 8.049], [4.539, 5.926, 8.271], [3.522, 7.591, 10.087], [2.402, 7.455, 7.74], [8.732, 2.989, 11.979], [9.585, 5.311, 5.537], [1.629, 0.495, 11.283], [2.516, 6.236, 14.547], [4.741, 8.423, 7.792], [9.468, 7.851, 12.009], [1.532, 5.198, 13.77], [5.104, 2.772, 8.893], [9.35, 6.578, 12.944], [5.697, 9.625, 5.714], [1.774, 3.389, 8.248], [6.671, 4.044, 10.718], [5.662, 4.224, 6.779], [8.167, 5.52, 12.394], [3.788, 7.325, 8.547], [7.799, 10.072, 10.124], [4.458, 3.911, 24.033], [7.958, 9.163, 24.052], [6.207, 1.246, 22.937], [7.958, 0.131, 22.659], [2.739, 6.417, 20.787], [9.038, 3.33, 18.915], [6.209, 7.869, 24.421], [4.458, 2.658, 22.448], [7.961, 7.913, 22.466], [6.101, 6.624, 20.871], [3.976, 0.12, 14.377], [6.205, 5.058, 24.466], [6.204, -0.188, 24.473], [6.364, 3.451, 17.643], [4.365, 7.044, 18.329], [3.147, 6.513, 16.785], [4.542, 0.317, 20.125], [4.402, 7.64, 20.166], [5.715, 9.184, 19.884], [4.458, 0.13, 22.651], [6.528, 5.469, 17.018], [0.968, 6.31, 19.827], [4.457, 9.165, 24.048], [0.957, 0.132, 22.652], [0.957, 3.912, 24.039], [7.88, 7.382, 20.197], [4.46, 7.91, 22.465], [8.255, 2.88, 17.06], [7.956, 3.911, 24.037], [9.553, 6.427, 20.736], [2.707, -0.185, 24.469], [2.704, 2.58, 16.045], [8.033, 0.984, 18.192], [0.673, 8.307, 19.649], [2.709, 6.501, 22.946], [9.704, 2.619, 24.412], [9.81, 1.024, 20.769], [4.6, 1.058, 18.392], [2.769, 3.434, 20.475], [0.31, 2.465, 18.906], [9.71, 7.871, 24.422], [8.028, 0.435, 19.995], [6.38, 6.761, 15.492], [6.74, 0.349, 13.065], [7.958, 5.386, 22.653], [9.707, 1.249, 22.941], [2.035, 2.049, 11.51], [9.709, 6.502, 22.947], [2.709, 5.06, 24.466], [2.749, 1.331, 20.848], [8.534, 9.108, 19.657], [4.329, 4.012, 19.589], [0.953, 4.241, 20.061], [2.709, 2.619, 24.404], [0.953, 2.659, 22.455], [9.708, -0.186, 24.473], [2.708, 1.248, 22.935], [7.957, 2.659, 22.452], [3.368, 8.294, 16.094], [9.707, 5.059, 24.467], [0.959, 5.384, 22.652], [0.778, 0.463, 18.752], [0.958, 7.91, 22.465], [1.182, 10.01, 20.363], [0.957, 9.166, 24.048], [6.208, 6.502, 22.945], [6.206, 2.617, 24.406], [7.855, 1.913, 13.515], [3.114, 9.31, 20.252], [8.112, 4.68, 16.256], [4.459, 5.384, 22.648], [2.708, 7.872, 24.419], [4.122, 3.032, 17.573], [6.281, 1.203, 20.818], [8.07, 9.383, 12.108], [0.285, 5.835, 12.994], [4.892, 1.214, 12.941], [2.726, 8.961, 14.235], [4.495, 5.031, 16.525], [1.393, -0.145, 12.732], [2.302, 2.748, 18.71], [6.872, 3.953, 20.317], [10.008, 8.916, 17.15], [0.966, 4.111, 14.808], [5.212, 5.706, 13.238], [1.518, 6.268, 17.925], [6.073, 2.848, 13.461], [5.911, 1.356, 10.671], [5.543, 9.906, 16.506], [7.456, 6.442, 18.528]]}, "run_times": ["melt and quench of 2 cells with the learned potential PET-MAD, 64 runs (162 atoms): 2,057 to 6,083 s each on 4 vCPUs (AMD EPYC, Intel Xeon).", "r²SCAN relaxation in VASP, 128 runs (162 atoms): 1,213 to 7,098 s each on 16 vCPUs (AMD EPYC, Intel Xeon).", "HSE06 single point in VASP, 4 runs (162 atoms): 1,849 to 2,240 s each on 16 vCPUs (AMD EPYC, Intel Xeon)."]}